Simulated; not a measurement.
{"formula": "Rb3LiNp2S6", "space_group": "C2/m", "property": "orbital make-up of the electronic states", "method": {"name": "r²SCAN+rVV10, with Löwdin's projections of the states", "program": "our DFT code", "known_error": "In our tests on 61 crystals, our DFT code and VASP agreed within 0.05 eV on a centre and 1 point on a share nine times in ten, but another choice of orbitals often changes a share by 10 to 60% of itself, and typically moves a centre by 0.1 eV, or by 0.3 for an early metal's d and 0.7 for a metal's p."}, "notes": ["Our DFT code projects the states on free atoms' orbitals, made orthogonal by Löwdin's method, and our own script averages over energy, so counts and shares are approximate.", "A shell's centre is the mean energy of the middle 80% of its filled states, over all its element's atoms, and its marks are the means around their 10% and 90% points. Its count includes its share of the bonds, so a formally empty shell has one too.", "Energies are from the valence-band top, and states are counted down to −12 eV, or −17 for Rb 4p, Np 6d and S 3p. A shell may have gaps between its marks, so its centre is a mean and needn't be a level. Weight in a distant band can pull a mark far out, and the centre too.", "In reality the 5f states of Np are much changed by spin–orbit coupling and by correlation, which are left out, so their figures are only a rough guide.", "The shares of the highest filled and the lowest empty state are means over any states that are degenerate with them. Those within 0.3 eV can differ, since a flatter band nearby can outweigh that state.", "The rest of the states lies in shells that aren't named, such as most elements' outer s, or in no orbital, as between the atoms. Most metals' empty p shells aren't projected on, so their neighbours' counts and shares take in part of that weight.", "The d shell of Np is wide enough to take in part of the neighbours' states, so its weight in the filled states can be too high.", "These states are calculated without spin–orbit coupling, which would split Rb 4p.", "The remaining notes are on the crystal's structure and ground state.", "A partly filled 5f shell has several states in r²SCAN, and a calculation can end in one that is up to 0.1 eV per atom above the lowest, with another gap and another ranking of the magnetic orders.", "The ground state's moments on neptunium are the spins alone, without the orbital moments that spin–orbit coupling brings. The real moments on neptunium, and their order, may be quite different, or they may vanish.", "r²SCAN puts the filled 5f levels of neptunium too high and the empty ones too low, so the real gap may be much wider than r²SCAN's.", "With spin–orbit coupling a gap in r²SCAN+rVV10 is usually too narrow, so it needn't be nearer the real one than the gap without.", "r²SCAN+rVV10 can choose the wrong magnetic order, or give one to a crystal that really has none."], "values": {"filled_shells": {"Rb 4p": {"electrons_per_atom": 6.0, "centre_eV": -10.64, "lower_mark_eV": -11.4, "upper_mark_eV": -10.3}, "Np 6d": {"electrons_per_atom": 2.3, "centre_eV": null, "lower_mark_eV": null, "upper_mark_eV": -1.6}, "Np 5f": {"electrons_per_atom": 3.9, "centre_eV": -0.69, "lower_mark_eV": -1.8, "upper_mark_eV": -0.1}, "S 3p": {"electrons_per_atom": 4.8, "centre_eV": -1.82, "lower_mark_eV": -2.9, "upper_mark_eV": -0.9}}, "shares_within_0.3_eV_of_the_valence_band_top_percent": {"Np 5f": 70, "S 3p": 27, "Np 6d": 1, "the rest": 2}, "shares_within_0.3_eV_of_the_conduction_band_bottom_percent": {"Np 5f": 87, "S 3p": 6, "Np 6d": 4, "the rest": 3}, "shares_of_the_highest_filled_state_percent": {"Np 5f": 65, "S 3p": 32, "Np 6d": 1, "the rest": 2}, "shares_of_the_lowest_empty_state_percent": {"Np 5f": 91, "S 3p": 4, "Np 6d": 3, "the rest": 3}}, "structure": {"cell": {"a": 7.022, "b": 12.186, "c": 7.903, "beta": 106.98}, "sites": [["Rb", "2a", 0, 0, 0], ["Rb", "4g", 0, 0.3426, 0], ["Li", "2d", 0, 0.5, 0.5], ["Np", "4h", 0, 0.1672, 0.5], ["S", "4i", 0.2166, 0, 0.6881], ["S", "8j", 0.2395, 0.3248, 0.6945]], "relaxed_in": "r²SCAN+rVV10", "starting_structure": "a calculated one from the Alexandria database"}, "ground_state": {"method": "r²SCAN+rVV10", "program": "our DFT code", "energy_above_hull_meV_per_atom": 12, "magnetic_order": "antiferromagnetic"}, "notes_on_the_results": {"notes": ["Part of Np 6d lies far down, among the s bands, which pull its lower mark down to −11.8 eV, and can pull its centre too, which comes out at −3.91 eV, so neither is given as a value.", "The highest energy at which Rb 4p holds most of the states is −10.00 eV, and the next band begins 6.55 eV above that."]}, "run_times": {"this_property": ["Our DFT code, r²SCAN+rVV10 single point with density of states (24 atoms, 36 k-points, 378-point k-mesh for the density of states, spin-polarised): 39 min on 16 vCPUs (Intel Xeon)."]}}